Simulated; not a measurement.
{"formula": "CaYAgSn", "space_group": "F-43m", "property": "plasma frequency and Fermi velocity", "method": {"name": "r²SCAN", "program": "The DFT code and BoltzTraP2 26.3.1", "known_error": "In our tests on 28 metals, its plasma frequencies missed the measured ones by 13% in the median and were mostly too high, most of all in the magnets Fe and FeSn, at 1.7 and 2.6 times the measured."}, "notes": ["BoltzTraP2 interpolated the bands from 1140 irreducible k-points. The sums over the Fermi surface are at 300 K, without spin–orbit coupling. The plasma frequency is Drude's, unscreened. All electrons are taken to have one mean free path λ, which isn't calculated. Correlations that make electrons heavier are left out."], "structure": {"cell": {"a": 7.434}, "sites": [["Ca", "4a", 0, 0, 0], ["Y", "4b", 0.5, 0.5, 0.5], ["Ag", "4c", 0.25, 0.25, 0.25], ["Sn", "4d", 0.75, 0.75, 0.75]], "relaxed_in": "r²SCAN", "starting_structure": "a calculated one from the Alexandria database"}, "values": {"plasma_frequency_eV": 3.63, "rms_fermi_velocity_1e5_m_per_s": 5.69, "resistivity_times_mean_free_path_1e-16_ohm_m2": 22.9}, "ground_state": {"method": "r²SCAN", "program": "dft", "energy_above_hull_meV_per_atom": 50, "magnetic_order": "none"}, "notes_on_the_results": {"notes": ["On their own k-mesh, these sums have 0.40 states per eV and atom at the Fermi level."]}, "run_times": {"this_property": ["r²SCAN single point with band energies, 8 runs (4 atoms, 432 k-points): from 11 s (bands at 35 k-points) to 42 s (bands at 320 k-points) on 4 vCPUs, summing to 3.9 min.", "r²SCAN single point with band energies (4 atoms, 432 k-points, bands at 1,140 k-points): 14 s on 16 vCPUs (AMD EPYC).", "BoltzTraP2, band interpolation and Boltzmann transport, 5 runs (4 atoms, 3 bands): from 9 s (35 irreducible k-points) to 31 s (1,140 irreducible k-points) on 4 vCPUs (AMD EPYC), summing to 70 s.", "Together these used 24 vCPU-minutes."]}}